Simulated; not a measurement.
{"formula": "Ni3Si", "space_group": "Pm-3m", "property": "a calculation that gave no result", "of": {"calculation": "a search for hops in a learned potential", "settings": {"ion": "Ni", "by": "interstitial"}}, "method": {"name": "a search for hops in a learned potential, for the crystal as relaxed in r²SCAN", "program": "UPET 0.3.1, and the DFT code"}, "caution": "The crystal's structure or ground state is in some doubt; see the notes after the results.", "structure": {"cell": {"a": 3.464}, "sites": [["Ni", "3c", 0, 0.5, 0.5], ["Si", "1a", 0, 0, 0]], "relaxed_in": "r²SCAN", "starting_structure": "a calculated one from the Materials Project"}, "ground_state": {"method": "r²SCAN", "program": "dft", "energy_above_hull_meV_per_atom": 0, "magnetic_order": "none"}, "notes_on_the_results": {"notes": ["No barrier is given for interstitial Ni, since the search in the learned potential failed to reach the saddle of a hop that may decide the barrier, and a second search, in PET-OMat, gave no sound path either. So DFT had no sound path to calculate. The search ran in the learned potential PET-MAD, in a supercell of 64 atoms that repeats every 9.8 Å, with the crystal's lattice held. The interstitial and its saddles were then relaxed again in a cell of 256 atoms (13.9 Å), whose energies are given. The interstitial is a pair of Ni atoms 2.02 Å apart that share one Ni site. Energies are counted from the interstitial's lowest form. The lowest hops are one in which 3 atoms move together, by 1.02, 1.01 and 1.01 Å, with its saddle at 0.20 eV; one in which the interstitial only turns in place, 2 atoms moving by 1.43 and 1.43 Å, at 1.12 eV; one in which 3 atoms move together, by 2.13, 1.01 and 1.01 Å, at 1.12 eV. Of 5 candidate hops, 4 were followed to a saddle, and 1 of those proved to be several hops in a row. As the potential relaxes them, without DFT, the hops that it followed to a saddle cross the crystal in the ab plane at 0.20 eV, which is at best an upper limit. That figure doesn't count as a value. Halfway along, and roughly relaxed by the potential in the smaller cell, one hop whose saddle wasn't reached lies at 0.18 eV. The search broke down there, so that is no result. Its band had its highest image at 12.76 eV when given up, which is no result either. The search was then repeated with PET-OMat as the potential. As the potential relaxes them, without DFT, the hops that it followed to a saddle cross the crystal in the ab plane at 0.18 eV, which is at best an upper limit. That figure doesn't count as a value. Halfway along, and roughly relaxed by the potential in the smaller cell, one hop whose saddle wasn't reached lies at 0.17 eV. The search broke down there, so that is no result. Its band had its highest image at 2.12 eV when given up, which is no result either. Every barrier, place, length and energy here, but the perfect crystal's, comes from structures that the learned potential relaxed and DFT didn't. Fixed settings of the search for hops, unless a run says otherwise: BFGS relaxes the defect's forms to 0.015 eV/Å or for 150 steps, whichever comes first. Each hop is first relaxed halfway along, in up to 5 of the roomiest ways past the atoms in between. Only hops that may bear on a barrier, and a few more, get a band, by one of those ways. Another way gets one only if its middle lies below that band's top, so a lower way can be missed. A band starts with 5 to 9 images between its ends, and has springs of 1 eV/Å² and the improved tangent. FIRE moves it to 0.3 eV/Å or for 25 steps, and then, with its top image climbing and looser limits for the others, to 0.04 eV/Å or for 80 steps. A band that passes a resting place is split there. A top image that hasn't settled is then moved on its own, by BFGS. A hop is given up if its ends relax to other places, if over 0.12 eV/Å is left on its top image, or if an atom jumps over 2.2 Å between images. In a larger cell BFGS relaxes each form and saddle to 0.01 eV/Å or for 110 steps, with a saddle kept from moving along its band. Any band still running 120 minutes into the search is stopped, and so is any relaxation at 180 minutes. Within one search, any second potential only recalculates the energies, with no atom moved, and its figures aren't given here.", "The remaining notes are on the crystal's structure and ground state.", "Learned potentials relaxed some other structures of this formula and put them higher, and DFT didn't calculate them, so one may still be lower."]}, "run_times": {"this_calculation": ["The learned potential PET-MAD, relaxations and nudged elastic bands for an interstitial's hops, then single points of the smaller cell in PET-OMat (65 atoms, at least 4 paths, minima and saddles relaxed again with 257 atoms): 11 min on 16 vCPUs (AMD EPYC).", "The learned potential PET-OMat, relaxations and nudged elastic bands for an interstitial's hops, then single points of the smaller cell in PET-MAD (65 atoms, at least 4 paths, minima and saddles relaxed again with 257 atoms): 6.2 min on 16 vCPUs (AMD EPYC).", "Together these used 4.5 vCPU-hours."]}}